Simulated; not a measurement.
{"formula": "Ba3Sr2Sb3", "space_group": "P6_3/mcm", "property": "Mössbauer parameters", "of": {"nucleus": "121Sb"}, "method": {"name": "r²SCAN+rVV10", "program": "dft", "known_error": "In our tests its isomer shifts missed 16 measured ones by 0.5 mm/s on average, and its quadrupole couplings missed 83 measured ones of various elements, three of them Sb's, by 10% in the median."}, "notes": ["The parameters are for atoms at rest. Velocities are for the γ ray of 37.13 keV. The coupling is eQVzz, for the ground level's tabulated quadrupole moment Q of −543 mb (Stone, IAEA, INDC(NDS)-0833, 2021).", "The hyperfine field rests on the calculated magnetic order, leaves out its orbital and dipolar parts, and isn't given as a value. At Sb in Pd₂MnSb it was 15% too large (Phys. Rev. C 13, OSTI 7362589).", "The isomer shift is against InSb, from the density at the nucleus by a straight line that is fitted to the measured shifts of 16 sites. In our tests that line put InSb itself at +0.47 mm/s, and not at zero. How well it ranks similar crystals hasn't been tested.", "Spin–orbit coupling is left out, which can move the gradients at and beside Sb. In our tests it moved some heavy elements' by next to nothing, and Bi's in Bi₂Se₃ by over half.", "The gradients are those of the magnetic state, whose order, uneven filling of the orbitals or slight distortion can give a site a gradient or an asymmetry that the structure's symmetry forbids.", "The remaining notes are on the crystal's structure and ground state.", "r²SCAN+rVV10 can choose the wrong magnetic order, or give one to a crystal that really has none."], "caution": "The crystal's structure or ground state is in some doubt; see the notes after the results.", "values": {"sites": {"Sb": {"isomer_shift_mm_per_s": 1.14, "quadrupole_coupling_mm_per_s": 4.21, "Vzz_1e21_V_per_m2": -9.61, "asymmetry": 0.12, "Vzz_axis": "at right angles to c (towards a neighbouring Ba)", "contact_hyperfine_field_T": null}}}, "structure": {"cell": {"a": 9.865, "c": 7.526}, "sites": [["Ba", "6g", 0.2546, 0, 0.25], ["Sr", "4d", "1/3", "2/3", 0], ["Sb", "6g", 0.6062, 0, 0.25]], "relaxed_in": "r²SCAN+rVV10", "starting_structure": "a calculated one, made by putting other elements into a structure from the Materials Project or the Crystallography Open Database and relaxing it with the learned potential PET-OMat"}, "ground_state": {"method": "r²SCAN+rVV10", "program": "dft", "energy_above_hull_meV_per_atom": 10, "magnetic_order": "ferromagnetic", "kind_of_order_is_decided_in_this_method": false}, "notes_on_the_results": {"notes": ["At Sb the calculation gives a contact hyperfine field of +1.2 T, counted as positive along the crystal's net spin moment.", "By Löwdin's projections, Sb's valence shell holds 1.51 s and 3.96 p electrons, of which the p orbital along the axis of Vzz holds 1.34 electrons, and the two across it 1.31 each on average. These counts move charge from anions to cations, so they compare only between sites with like neighbours, and to about 0.03 electron. In our tests an imbalance of under 0.2 electron followed the gradient poorly. In a few test crystals an s electron was worth about −19 mm/s of shift, and a p electron +1.", "The remaining notes are on the crystal's structure and ground state.", "The magnetic order is undecided, since a rougher run with opposed spins, which are slight within the atomic spheres, ended near or below parallel spins and wasn't followed up.", "In r²SCAN+rVV10, a gap as narrow as this crystal's is often half the real one, or less."]}, "run_times": {"this_property": ["r²SCAN+rVV10 single point with electric field gradients (16 atoms, 80 k-points, spin-polarised): 32 s on 16 vCPUs (AMD EPYC).", "r²SCAN+rVV10 single point (16 atoms, 80 k-points, spin-polarised): 26 s on 16 vCPUs (AMD EPYC).", "Together these used 15 vCPU-minutes."]}}